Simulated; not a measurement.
{"formula": "PrNiGe", "space_group": "Pnma", "property": "electric field gradients and quadrupole couplings", "method": {"name": "r²SCAN", "program": "our DFT code", "known_error": "In our tests on 74 crystals, 83 quadrupole couplings of various elements lay typically 10% from the measured ones, and within 25% four times in five, though small ones can be far off."}, "notes": ["The gradients are for atoms at rest. Vzz is the tensor's principal value of largest size. A coupling is the size of eQVzz/h, for the isotope's tabulated quadrupole moment Q (Stone, IAEA, INDC(NDS)-0833, 2021).", "The gradient at Ni is less sure than the known error says. In our repeats of gradients over 0.3 × 10²¹ V/m² that passed our other checks, our DFT code's and VASP's sizes differed by over a quarter at 17 of 48 sites of Ni and 12 of 44 of Ir, against 4% of all others.", "In our tests on five metals of lanthanides with 4f in the core, each relaxed in both codes, our DFT code's and VASP's gradients at atoms other than the lanthanide and Pt differed by up to a quarter, and small ones and their asymmetries by more.", "Any hyperfine field from the 4f moments of Pr is left out.", "The remaining notes are on the crystal's structure and ground state.", "A real form can lie above another if it is made at high pressure or temperature. DFT can also misrank two forms, as r²SCAN puts rutile above anatase, and hcp Co above bcc.", "Pr is calculated as trivalent, with its 4f electrons held in the core, so their moment and levels are left out. Its PAW file is pslibrary's, regenerated with an added f projector that was set by agreement with VASP."], "caution": "Some of these results are doubtful; see the notes after them.", "values": {"sites": {"Pr": {"Vzz_1e21_V_per_m2": null}, "Ni": {"Vzz_1e21_V_per_m2": -2.47, "asymmetry": 0.89, "isotope": "61Ni", "quadrupole_coupling_size_MHz": 9.67, "highest_NQR_line_MHz": 5.44}, "Ge": {"Vzz_1e21_V_per_m2": 4.47, "asymmetry": 0.37, "Vzz_axis": "towards a neighbouring Ni", "isotope": "73Ge", "quadrupole_coupling_size_MHz": 21.2, "highest_NQR_line_MHz": 3.49}}}, "structure": {"cell": {"a": 7.345, "b": 4.362, "c": 7.262}, "sites": [["Pr", "4c", 0.0151, 0.25, 0.2013], ["Ni", "4c", 0.3154, 0.25, 0.919], ["Ge", "4c", 0.1908, 0.25, 0.5907]], "relaxed_in": "r²SCAN", "starting_structure": "a calculated one from the Materials Project"}, "ground_state": {"method": "r²SCAN", "program": "our DFT code", "energy_above_hull_meV_per_atom": 55, "magnetic_order_without_4f_moments": "none"}, "notes_on_the_results": {"notes": ["In 10²¹ V/m², Vzz comes out as +7.27 (asymmetry 0.48) at Pr. That isn't given as a value, since the 4f electrons are frozen as a round shell, which leaves out their own gradient.", "By Löwdin's projections, Ge's p orbital along the axis of Vzz holds 1.04 electrons, and the two across it 1.09 each on average. These counts move charge from anions to cations, so they compare only between sites with like neighbours, and to about 0.03 electron. In our tests an imbalance of under 0.2 electron followed the gradient poorly.", "At Ni, a coarser mesh of k-points may change the gradient by up to a quarter, or by 0.04 × 10²¹ V/m² where it is small.", "Where the asymmetry is near 1, Vzz's sign and axis say little.", "The remaining notes are on the crystal's structure and ground state.", "The crystal lies 55 meV per atom above another structure of this formula, one built by analogy with a form of PrNiSi, in space group I4_1md."]}, "run_times": {"this_property": ["Our DFT code, r²SCAN single point with electric field gradients, 2 runs (12 atoms): 11 s (400 k-points) and 27 s (840 k-points) on 16 vCPUs (AMD EPYC).", "Our DFT code, r²SCAN single point (12 atoms, 400 k-points): 19 s on 16 vCPUs (AMD EPYC).", "Together these used 15 vCPU-minutes."]}}